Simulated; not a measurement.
{"series": "A film of a polar (Pca2₁) fluorite-type crystal (001), 8 cation planes thick, at the polar bulk's lattice, between Au(111) electrodes", "what_changes": "the film", "about": "These values are gathered from the members' own records, and the series may have further members that aren't given here. A pair of members is compared in the methods that have both. The methods disagree on it if two put it in opposite orders, each by more than any stated margin, and it's otherwise too close to tell if one is within that margin. Signs are counted likewise. A percentage is null where the mean size is within the margin. Agreement between methods doesn't show that they're right.", "quantities": [{"quantity": "the electron barrier at the top electrode, with the polarisation pointing towards it, with HSE06's band edges, in eV", "methods_and_checks": ["Each is a shorted, periodic stack at 0 K, relaxed in r²SCAN+rVV10 in VASP from one domain, with interfaces that the learned potential PET-MAD proposed. The other methods are single points on that structure. The electrodes are strained onto the film, by amounts and in cells that can differ between members. An alloy is one ordered arrangement. A stack with an electrode of pure Fe, Co or Ni has collinear spin, and any other has no spin, even if it's magnetic. A barrier is the distance from the Fermi level to the film's band edge, extrapolated to its outermost cations along the straight line of the electrostatic potential at its middle's atoms, whose slope is the field. In a polar (001) fluorite that line is fitted with a tail from each face, which falls to 31% a plane, so its field is the one that the middle would have without the faces' distortions. The values with HSE06's edges are r²SCAN+rVV10's, moved by HSE06's shift of the edge in the film's bulk, so for one bulk their changes are r²SCAN+rVV10's own. These ideal interfaces miss our marks against measured ones, which are rough, oxidised and full of defects. Our 52 barriers with HSE06's edges are a mean of 0.6 eV (28%) off, counting three that we couldn't calculate as wholly wrong, and their changes between electrodes 0.47 eV (94%), with 71% of signs right. In GaN the Fermi level always came out too near the valence band, by up to 1.2 eV. In our own tests, HSE06 in the whole stack differed from its edges alone by a mean of 0.15 eV, and by up to 0.7 (25%). An electrode twice as thick moved two stacks' barriers by up to 0.07 eV (3%), and Quantum ESPRESSO matched VASP's PBEsol barriers to a mean of 0.01 eV (under 1%). Faces of nearly the same energy can have very different barriers, and the search can miss a lower one. Between HfO₂, Hf₀.₅Zr₀.₅O₂ and ZrO₂ on one electrode, beyond the usual shift between those films, 30% of the barriers differed by over 0.25 eV (14% of their mean), and the worst by 2.5 eV, which can reverse the change on switching. So such a difference may come from the face that was found, and not from the film or electrode."], "members": [{"member": "HfO₂", "note": "Its cell has 79 Å², with an electrode strained by up to 4%. The film is reconstructed at both faces, which can move a barrier by several tenths of an eV. It has doubts on a distorted electrode.", "HSE06's edges on r²SCAN+rVV10's line-up": 3.73}, {"member": "Hf₀.₅Zr₀.₅O₂", "note": "Its cell has 79 Å², with an electrode strained by up to 4%. The film is reconstructed at the face that the polarisation points away from, which can move a barrier by several tenths of an eV. It has doubts on a distorted electrode.", "HSE06's edges on r²SCAN+rVV10's line-up": 3.44}, {"member": "ZrO₂", "note": "Its cell has 80 Å², with an electrode strained by up to 5%. The film is reconstructed at both faces, which can move a barrier by several tenths of an eV. It has doubts on a distorted electrode.", "HSE06's edges on r²SCAN+rVV10's line-up": 3.26}]}, {"quantity": "the electron barrier at the top electrode, with the polarisation pointing towards it, in eV", "methods_and_checks": ["Each is a shorted, periodic stack at 0 K, relaxed in r²SCAN+rVV10 in VASP from one domain, with interfaces that the learned potential PET-MAD proposed. The other methods are single points on that structure. The electrodes are strained onto the film, by amounts and in cells that can differ between members. An alloy is one ordered arrangement. A stack with an electrode of pure Fe, Co or Ni has collinear spin, and any other has no spin, even if it's magnetic. A barrier is the distance from the Fermi level to the film's band edge, extrapolated to its outermost cations along the straight line of the electrostatic potential at its middle's atoms, whose slope is the field. In a polar (001) fluorite that line is fitted with a tail from each face, which falls to 31% a plane, so its field is the one that the middle would have without the faces' distortions. These ideal interfaces miss our marks against measured ones, which are rough, oxidised and full of defects. Our 52 barriers with HSE06's edges are a mean of 0.6 eV (28%) off, counting three that we couldn't calculate as wholly wrong, and their changes between electrodes 0.47 eV (94%), with 71% of signs right. In GaN the Fermi level always came out too near the valence band, by up to 1.2 eV. In our own tests, HSE06 in the whole stack differed from its edges alone by a mean of 0.15 eV, and by up to 0.7 (25%). An electrode twice as thick moved two stacks' barriers by up to 0.07 eV (3%), and Quantum ESPRESSO matched VASP's PBEsol barriers to a mean of 0.01 eV (under 1%). Faces of nearly the same energy can have very different barriers, and the search can miss a lower one. Between HfO₂, Hf₀.₅Zr₀.₅O₂ and ZrO₂ on one electrode, beyond the usual shift between those films, 30% of the barriers differed by over 0.25 eV (14% of their mean), and the worst by 2.5 eV, which can reverse the change on switching. So such a difference may come from the face that was found, and not from the film or electrode."], "members": [{"member": "HfO₂", "note": "Its cell has 79 Å², with an electrode strained by up to 4%. The film is reconstructed at both faces, which can move a barrier by several tenths of an eV. It has doubts on a distorted electrode.", "r²SCAN+rVV10": 3.31, "PBEsol": 2.97, "LDA": 2.87, "RPBE": 3.09, "TASK": 3.91}, {"member": "Hf₀.₅Zr₀.₅O₂", "note": "Its cell has 79 Å², with an electrode strained by up to 4%. The film is reconstructed at the face that the polarisation points away from, which can move a barrier by several tenths of an eV. It has doubts on a distorted electrode.", "r²SCAN+rVV10": 3.02, "PBEsol": 2.7, "LDA": 2.64, "RPBE": 2.75, "TASK": 3.46}, {"member": "ZrO₂", "note": "Its cell has 80 Å², with an electrode strained by up to 5%. The film is reconstructed at both faces, which can move a barrier by several tenths of an eV. It has doubts on a distorted electrode.", "r²SCAN+rVV10": 2.85, "PBEsol": 2.54, "LDA": 2.49, "RPBE": 2.57, "TASK": 3.26}], "agreement": {"margin": 0.05, "all methods": {"on_each_member's_sign": {"agree": 3, "disagree": 0}, "on_each_pair's_order": {"agree": 3, "disagree": 0}}, "PBEsol against r²SCAN+rVV10": {"on_each_member's_sign": {"agree": 3, "disagree": 0}, "on_each_pair's_order": {"agree": 3, "disagree": 0}, "mean_difference": -0.323, "mean_absolute_difference_as_percent_of_the_mean_size": 10.6, "mean_absolute_difference_in_changes_between_members_as_percent_of_their_mean_size": 6.5}, "LDA against r²SCAN+rVV10": {"on_each_member's_sign": {"agree": 3, "disagree": 0}, "on_each_pair's_order": {"agree": 3, "disagree": 0}, "mean_difference": -0.393, "mean_absolute_difference_as_percent_of_the_mean_size": 12.9, "mean_absolute_difference_in_changes_between_members_as_percent_of_their_mean_size": 17.4}, "RPBE against r²SCAN+rVV10": {"on_each_member's_sign": {"agree": 3, "disagree": 0}, "on_each_pair's_order": {"agree": 3, "disagree": 0}, "mean_difference": -0.257, "mean_absolute_difference_as_percent_of_the_mean_size": 8.4, "mean_absolute_difference_in_changes_between_members_as_percent_of_their_mean_size": 13.0}, "TASK against r²SCAN+rVV10": {"on_each_member's_sign": {"agree": 3, "disagree": 0}, "on_each_pair's_order": {"agree": 3, "disagree": 0}, "mean_difference": 0.483, "mean_absolute_difference_as_percent_of_the_mean_size": 15.8, "mean_absolute_difference_in_changes_between_members_as_percent_of_their_mean_size": 41.3}}}, {"quantity": "the electron barrier at the top electrode, with the polarisation pointing away from it, with HSE06's band edges, in eV", "methods_and_checks": ["Each is a shorted, periodic stack at 0 K, relaxed in r²SCAN+rVV10 in VASP from one domain, with interfaces that the learned potential PET-MAD proposed. The other methods are single points on that structure. The electrodes are strained onto the film, by amounts and in cells that can differ between members. An alloy is one ordered arrangement. A stack with an electrode of pure Fe, Co or Ni has collinear spin, and any other has no spin, even if it's magnetic. A barrier is the distance from the Fermi level to the film's band edge, extrapolated to its outermost cations along the straight line of the electrostatic potential at its middle's atoms, whose slope is the field. In a polar (001) fluorite that line is fitted with a tail from each face, which falls to 31% a plane, so its field is the one that the middle would have without the faces' distortions. The values with HSE06's edges are r²SCAN+rVV10's, moved by HSE06's shift of the edge in the film's bulk, so for one bulk their changes are r²SCAN+rVV10's own. These ideal interfaces miss our marks against measured ones, which are rough, oxidised and full of defects. Our 52 barriers with HSE06's edges are a mean of 0.6 eV (28%) off, counting three that we couldn't calculate as wholly wrong, and their changes between electrodes 0.47 eV (94%), with 71% of signs right. In GaN the Fermi level always came out too near the valence band, by up to 1.2 eV. In our own tests, HSE06 in the whole stack differed from its edges alone by a mean of 0.15 eV, and by up to 0.7 (25%). An electrode twice as thick moved two stacks' barriers by up to 0.07 eV (3%), and Quantum ESPRESSO matched VASP's PBEsol barriers to a mean of 0.01 eV (under 1%). Faces of nearly the same energy can have very different barriers, and the search can miss a lower one. Between HfO₂, Hf₀.₅Zr₀.₅O₂ and ZrO₂ on one electrode, beyond the usual shift between those films, 30% of the barriers differed by over 0.25 eV (14% of their mean), and the worst by 2.5 eV, which can reverse the change on switching. So such a difference may come from the face that was found, and not from the film or electrode."], "members": [{"member": "HfO₂", "note": "Its cell has 79 Å², with an electrode strained by up to 4%. The film is reconstructed at both faces, which can move a barrier by several tenths of an eV. It has doubts on a distorted electrode.", "HSE06's edges on r²SCAN+rVV10's line-up": 3.58}, {"member": "Hf₀.₅Zr₀.₅O₂", "note": "Its cell has 79 Å², with an electrode strained by up to 4%. The film is reconstructed at the face that the polarisation points away from, which can move a barrier by several tenths of an eV. It has doubts on a distorted electrode.", "HSE06's edges on r²SCAN+rVV10's line-up": 3.31}, {"member": "ZrO₂", "note": "Its cell has 80 Å², with an electrode strained by up to 5%. The film is reconstructed at both faces, which can move a barrier by several tenths of an eV. It has doubts on a distorted electrode.", "HSE06's edges on r²SCAN+rVV10's line-up": 3.06}]}, {"quantity": "the electron barrier at the top electrode, with the polarisation pointing away from it, in eV", "methods_and_checks": ["Each is a shorted, periodic stack at 0 K, relaxed in r²SCAN+rVV10 in VASP from one domain, with interfaces that the learned potential PET-MAD proposed. The other methods are single points on that structure. The electrodes are strained onto the film, by amounts and in cells that can differ between members. An alloy is one ordered arrangement. A stack with an electrode of pure Fe, Co or Ni has collinear spin, and any other has no spin, even if it's magnetic. A barrier is the distance from the Fermi level to the film's band edge, extrapolated to its outermost cations along the straight line of the electrostatic potential at its middle's atoms, whose slope is the field. In a polar (001) fluorite that line is fitted with a tail from each face, which falls to 31% a plane, so its field is the one that the middle would have without the faces' distortions. These ideal interfaces miss our marks against measured ones, which are rough, oxidised and full of defects. Our 52 barriers with HSE06's edges are a mean of 0.6 eV (28%) off, counting three that we couldn't calculate as wholly wrong, and their changes between electrodes 0.47 eV (94%), with 71% of signs right. In GaN the Fermi level always came out too near the valence band, by up to 1.2 eV. In our own tests, HSE06 in the whole stack differed from its edges alone by a mean of 0.15 eV, and by up to 0.7 (25%). An electrode twice as thick moved two stacks' barriers by up to 0.07 eV (3%), and Quantum ESPRESSO matched VASP's PBEsol barriers to a mean of 0.01 eV (under 1%). Faces of nearly the same energy can have very different barriers, and the search can miss a lower one. Between HfO₂, Hf₀.₅Zr₀.₅O₂ and ZrO₂ on one electrode, beyond the usual shift between those films, 30% of the barriers differed by over 0.25 eV (14% of their mean), and the worst by 2.5 eV, which can reverse the change on switching. So such a difference may come from the face that was found, and not from the film or electrode."], "members": [{"member": "HfO₂", "note": "Its cell has 79 Å², with an electrode strained by up to 4%. The film is reconstructed at both faces, which can move a barrier by several tenths of an eV. It has doubts on a distorted electrode.", "r²SCAN+rVV10": 3.15, "PBEsol": 2.85, "LDA": 2.76, "RPBE": 2.96, "TASK": 3.77}, {"member": "Hf₀.₅Zr₀.₅O₂", "note": "Its cell has 79 Å², with an electrode strained by up to 4%. The film is reconstructed at the face that the polarisation points away from, which can move a barrier by several tenths of an eV. It has doubts on a distorted electrode.", "r²SCAN+rVV10": 2.89, "PBEsol": 2.6, "LDA": 2.55, "RPBE": 2.65, "TASK": 3.36}, {"member": "ZrO₂", "note": "Its cell has 80 Å², with an electrode strained by up to 5%. The film is reconstructed at both faces, which can move a barrier by several tenths of an eV. It has doubts on a distorted electrode.", "r²SCAN+rVV10": 2.65, "PBEsol": 2.37, "LDA": 2.33, "RPBE": 2.4, "TASK": 3.07}], "agreement": {"margin": 0.05, "all methods": {"on_each_member's_sign": {"agree": 3, "disagree": 0}, "on_each_pair's_order": {"agree": 3, "disagree": 0}}, "PBEsol against r²SCAN+rVV10": {"on_each_member's_sign": {"agree": 3, "disagree": 0}, "on_each_pair's_order": {"agree": 3, "disagree": 0}, "mean_difference": -0.29, "mean_absolute_difference_as_percent_of_the_mean_size": 10.0, "mean_absolute_difference_in_changes_between_members_as_percent_of_their_mean_size": 4.0}, "LDA against r²SCAN+rVV10": {"on_each_member's_sign": {"agree": 3, "disagree": 0}, "on_each_pair's_order": {"agree": 3, "disagree": 0}, "mean_difference": -0.35, "mean_absolute_difference_as_percent_of_the_mean_size": 12.1, "mean_absolute_difference_in_changes_between_members_as_percent_of_their_mean_size": 14.0}, "RPBE against r²SCAN+rVV10": {"on_each_member's_sign": {"agree": 3, "disagree": 0}, "on_each_pair's_order": {"agree": 3, "disagree": 0}, "mean_difference": -0.227, "mean_absolute_difference_as_percent_of_the_mean_size": 7.8, "mean_absolute_difference_in_changes_between_members_as_percent_of_their_mean_size": 12.0}, "TASK against r²SCAN+rVV10": {"on_each_member's_sign": {"agree": 3, "disagree": 0}, "on_each_pair's_order": {"agree": 3, "disagree": 0}, "mean_difference": 0.503, "mean_absolute_difference_as_percent_of_the_mean_size": 17.4, "mean_absolute_difference_in_changes_between_members_as_percent_of_their_mean_size": 40.0}}}, {"quantity": "the upward polarisation in the film's middle, as a share of the bulk's at the same strain, after relaxing from the upward state", "methods_and_checks": ["Each is a shorted, periodic stack at 0 K, relaxed in r²SCAN+rVV10 in VASP from one domain, with interfaces that the learned potential PET-MAD proposed. The other methods are single points on that structure. The electrodes are strained onto the film, by amounts and in cells that can differ between members. An alloy is one ordered arrangement. A stack with an electrode of pure Fe, Co or Ni has collinear spin, and any other has no spin, even if it's magnetic. The barriers' changes on switching also miss our mark. Eight are a mean of 0.7 eV (130%) from measured ones, which is worse than guessing no change. SrRuO₃'s screening length on BaTiO₃ is 2.1 and 3.4 times two measured ones. An electrode twice as thick moved two stacks' changes by 0.05 eV (14 and 10%). Faces of nearly the same energy can have very different barriers, and the search can miss a lower one. Between HfO₂, Hf₀.₅Zr₀.₅O₂ and ZrO₂ on one electrode, beyond the usual shift between those films, 30% of the barriers differed by over 0.25 eV (14% of their mean), and the worst by 2.5 eV, which can reverse the change on switching. So such a difference may come from the face that was found, and not from the film or electrode."], "members": [{"member": "HfO₂", "note": "Its cell has 79 Å², with an electrode strained by up to 4%. The film is reconstructed at both faces, which can move a barrier by several tenths of an eV. It has doubts on a distorted electrode.", "r²SCAN+rVV10": 1.02}, {"member": "Hf₀.₅Zr₀.₅O₂", "note": "Its cell has 79 Å², with an electrode strained by up to 4%. The film is reconstructed at the face that the polarisation points away from, which can move a barrier by several tenths of an eV. It has doubts on a distorted electrode.", "r²SCAN+rVV10": 1.02}, {"member": "ZrO₂", "note": "Its cell has 80 Å², with an electrode strained by up to 5%. The film is reconstructed at both faces, which can move a barrier by several tenths of an eV. It has doubts on a distorted electrode.", "r²SCAN+rVV10": 1.04}]}, {"quantity": "the top electrode's electron barrier with the polarisation pointing away from it, less that with it pointing towards it, in eV", "methods_and_checks": ["Each is a shorted, periodic stack at 0 K, relaxed in r²SCAN+rVV10 in VASP from one domain, with interfaces that the learned potential PET-MAD proposed. The other methods are single points on that structure. The electrodes are strained onto the film, by amounts and in cells that can differ between members. An alloy is one ordered arrangement. A stack with an electrode of pure Fe, Co or Ni has collinear spin, and any other has no spin, even if it's magnetic. A barrier is the distance from the Fermi level to the film's band edge, extrapolated to its outermost cations along the straight line of the electrostatic potential at its middle's atoms, whose slope is the field. In a polar (001) fluorite that line is fitted with a tail from each face, which falls to 31% a plane, so its field is the one that the middle would have without the faces' distortions. A cubic electrode on a perovskite starts from one registry in both polarities, and otherwise each polarity has its own lowest interfaces. A change in their bonding can outweigh the imperfect screening, and reverse the sign. The barriers' changes on switching also miss our mark. Eight are a mean of 0.7 eV (130%) from measured ones, which is worse than guessing no change. SrRuO₃'s screening length on BaTiO₃ is 2.1 and 3.4 times two measured ones. An electrode twice as thick moved two stacks' changes by 0.05 eV (14 and 10%). Faces of nearly the same energy can have very different barriers, and the search can miss a lower one. Between HfO₂, Hf₀.₅Zr₀.₅O₂ and ZrO₂ on one electrode, beyond the usual shift between those films, 30% of the barriers differed by over 0.25 eV (14% of their mean), and the worst by 2.5 eV, which can reverse the change on switching. So such a difference may come from the face that was found, and not from the film or electrode."], "members": [{"member": "HfO₂", "note": "Its cell has 79 Å², with an electrode strained by up to 4%. The film is reconstructed at both faces, which can move a barrier by several tenths of an eV. It has doubts on a distorted electrode.", "r²SCAN+rVV10": -0.16, "PBEsol": -0.12, "LDA": -0.1, "RPBE": -0.13, "TASK": -0.15}, {"member": "Hf₀.₅Zr₀.₅O₂", "note": "Its cell has 79 Å², with an electrode strained by up to 4%. The film is reconstructed at the face that the polarisation points away from, which can move a barrier by several tenths of an eV. It has doubts on a distorted electrode.", "r²SCAN+rVV10": -0.13, "PBEsol": -0.1, "LDA": -0.08, "RPBE": -0.1, "TASK": -0.11}, {"member": "ZrO₂", "note": "Its cell has 80 Å², with an electrode strained by up to 5%. The film is reconstructed at both faces, which can move a barrier by several tenths of an eV. It has doubts on a distorted electrode.", "r²SCAN+rVV10": -0.2, "PBEsol": -0.17, "LDA": -0.16, "RPBE": -0.16, "TASK": -0.18}], "agreement": {"margin": 0.05, "all methods": {"on_each_member's_sign": {"agree": 3, "disagree": 0}, "on_each_pair's_order": {"agree": 1, "disagree": 0, "too_close_to_tell": 2}}, "PBEsol against r²SCAN+rVV10": {"on_each_member's_sign": {"agree": 3, "disagree": 0}, "on_each_pair's_order": {"agree": 1, "disagree": 0, "too_close_to_tell": 2}, "mean_difference": 0.0333, "mean_absolute_difference_as_percent_of_the_mean_size": 20.4, "mean_absolute_difference_in_changes_between_members_as_percent_of_their_mean_size": null}, "LDA against r²SCAN+rVV10": {"on_each_member's_sign": {"agree": 3, "disagree": 0}, "on_each_pair's_order": {"agree": 1, "disagree": 0, "too_close_to_tell": 2}, "mean_difference": 0.05, "mean_absolute_difference_as_percent_of_the_mean_size": 30.6, "mean_absolute_difference_in_changes_between_members_as_percent_of_their_mean_size": null}, "RPBE against r²SCAN+rVV10": {"on_each_member's_sign": {"agree": 3, "disagree": 0}, "on_each_pair's_order": {"agree": 1, "disagree": 0, "too_close_to_tell": 2}, "mean_difference": 0.0333, "mean_absolute_difference_as_percent_of_the_mean_size": 20.4, "mean_absolute_difference_in_changes_between_members_as_percent_of_their_mean_size": null}, "TASK against r²SCAN+rVV10": {"on_each_member's_sign": {"agree": 3, "disagree": 0}, "on_each_pair's_order": {"agree": 1, "disagree": 0, "too_close_to_tell": 2}, "mean_difference": 0.0167, "mean_absolute_difference_as_percent_of_the_mean_size": 10.2, "mean_absolute_difference_in_changes_between_members_as_percent_of_their_mean_size": null}}}, {"quantity": "the top electrode's effective screening length, in Å", "methods_and_checks": ["Each is a shorted, periodic stack at 0 K, relaxed in r²SCAN+rVV10 in VASP from one domain, with interfaces that the learned potential PET-MAD proposed. The other methods are single points on that structure. The electrodes are strained onto the film, by amounts and in cells that can differ between members. An alloy is one ordered arrangement. A stack with an electrode of pure Fe, Co or Ni has collinear spin, and any other has no spin, even if it's magnetic. A barrier is the distance from the Fermi level to the film's band edge, extrapolated to its outermost cations along the straight line of the electrostatic potential at its middle's atoms, whose slope is the field. In a polar (001) fluorite that line is fitted with a tail from each face, which falls to 31% a plane, so its field is the one that the middle would have without the faces' distortions. The effective screening length is ε₀ times the barrier's change on switching, over the displacement field's. A cubic electrode on a perovskite starts from one registry in both polarities, and otherwise each polarity has its own lowest interfaces. A change in their bonding can outweigh the imperfect screening, and reverse the sign. The barriers' changes on switching also miss our mark. Eight are a mean of 0.7 eV (130%) from measured ones, which is worse than guessing no change. SrRuO₃'s screening length on BaTiO₃ is 2.1 and 3.4 times two measured ones. An electrode twice as thick moved two stacks' changes by 0.05 eV (14 and 10%). Faces of nearly the same energy can have very different barriers, and the search can miss a lower one. Between HfO₂, Hf₀.₅Zr₀.₅O₂ and ZrO₂ on one electrode, beyond the usual shift between those films, 30% of the barriers differed by over 0.25 eV (14% of their mean), and the worst by 2.5 eV, which can reverse the change on switching. So such a difference may come from the face that was found, and not from the film or electrode."], "members": [{"member": "HfO₂", "note": "Its cell has 79 Å², with an electrode strained by up to 4%. The film is reconstructed at both faces, which can move a barrier by several tenths of an eV. It has doubts on a distorted electrode.", "r²SCAN+rVV10": -0.012}, {"member": "Hf₀.₅Zr₀.₅O₂", "note": "Its cell has 79 Å², with an electrode strained by up to 4%. The film is reconstructed at the face that the polarisation points away from, which can move a barrier by several tenths of an eV. It has doubts on a distorted electrode.", "r²SCAN+rVV10": -0.01}, {"member": "ZrO₂", "note": "Its cell has 80 Å², with an electrode strained by up to 5%. The film is reconstructed at both faces, which can move a barrier by several tenths of an eV. It has doubts on a distorted electrode.", "r²SCAN+rVV10": -0.015}]}, {"quantity": "the field along the polarisation, in MV/cm", "methods_and_checks": ["Each is a shorted, periodic stack at 0 K, relaxed in r²SCAN+rVV10 in VASP from one domain, with interfaces that the learned potential PET-MAD proposed. The other methods are single points on that structure. The electrodes are strained onto the film, by amounts and in cells that can differ between members. An alloy is one ordered arrangement. A stack with an electrode of pure Fe, Co or Ni has collinear spin, and any other has no spin, even if it's magnetic. A barrier is the distance from the Fermi level to the film's band edge, extrapolated to its outermost cations along the straight line of the electrostatic potential at its middle's atoms, whose slope is the field. In a polar (001) fluorite that line is fitted with a tail from each face, which falls to 31% a plane, so its field is the one that the middle would have without the faces' distortions. A cubic electrode on a perovskite starts from one registry in both polarities, and otherwise each polarity has its own lowest interfaces. A change in their bonding can outweigh the imperfect screening, and reverse the sign. The barriers' changes on switching also miss our mark. Eight are a mean of 0.7 eV (130%) from measured ones, which is worse than guessing no change. SrRuO₃'s screening length on BaTiO₃ is 2.1 and 3.4 times two measured ones. An electrode twice as thick moved two stacks' changes by 0.05 eV (14 and 10%). Faces of nearly the same energy can have very different barriers, and the search can miss a lower one. Between HfO₂, Hf₀.₅Zr₀.₅O₂ and ZrO₂ on one electrode, beyond the usual shift between those films, 30% of the barriers differed by over 0.25 eV (14% of their mean), and the worst by 2.5 eV, which can reverse the change on switching. So such a difference may come from the face that was found, and not from the film or electrode."], "members": [{"member": "HfO₂", "note": "Its cell has 79 Å², with an electrode strained by up to 4%. The film is reconstructed at both faces, which can move a barrier by several tenths of an eV. It has doubts on a distorted electrode.", "r²SCAN+rVV10": 0.89, "PBEsol": 0.71, "LDA": 0.59, "RPBE": 0.75, "TASK": 0.84}, {"member": "Hf₀.₅Zr₀.₅O₂", "note": "Its cell has 79 Å², with an electrode strained by up to 4%. The film is reconstructed at the face that the polarisation points away from, which can move a barrier by several tenths of an eV. It has doubts on a distorted electrode.", "r²SCAN+rVV10": 0.73, "PBEsol": 0.57, "LDA": 0.48, "RPBE": 0.55, "TASK": 0.6}, {"member": "ZrO₂", "note": "Its cell has 80 Å², with an electrode strained by up to 5%. The film is reconstructed at both faces, which can move a barrier by several tenths of an eV. It has doubts on a distorted electrode.", "r²SCAN+rVV10": 1.11, "PBEsol": 0.95, "LDA": 0.91, "RPBE": 0.91, "TASK": 1.04}], "agreement": {"margin": 0.3, "all methods": {"on_each_member's_sign": {"agree": 3, "disagree": 0}, "on_each_pair's_order": {"agree": 1, "disagree": 0, "too_close_to_tell": 2}}, "PBEsol against r²SCAN+rVV10": {"on_each_member's_sign": {"agree": 3, "disagree": 0}, "on_each_pair's_order": {"agree": 1, "disagree": 0, "too_close_to_tell": 2}, "mean_difference": -0.167, "mean_absolute_difference_as_percent_of_the_mean_size": 18.3, "mean_absolute_difference_in_changes_between_members_as_percent_of_their_mean_size": null}, "LDA against r²SCAN+rVV10": {"on_each_member's_sign": {"agree": 3, "disagree": 0}, "on_each_pair's_order": {"agree": 1, "disagree": 0, "too_close_to_tell": 2}, "mean_difference": -0.25, "mean_absolute_difference_as_percent_of_the_mean_size": 27.5, "mean_absolute_difference_in_changes_between_members_as_percent_of_their_mean_size": null}, "RPBE against r²SCAN+rVV10": {"on_each_member's_sign": {"agree": 3, "disagree": 0}, "on_each_pair's_order": {"agree": 1, "disagree": 0, "too_close_to_tell": 2}, "mean_difference": -0.173, "mean_absolute_difference_as_percent_of_the_mean_size": 19.0, "mean_absolute_difference_in_changes_between_members_as_percent_of_their_mean_size": null}, "TASK against r²SCAN+rVV10": {"on_each_member's_sign": {"agree": 3, "disagree": 0}, "on_each_pair's_order": {"agree": 1, "disagree": 0, "too_close_to_tell": 2}, "mean_difference": -0.0833, "mean_absolute_difference_as_percent_of_the_mean_size": 9.2, "mean_absolute_difference_in_changes_between_members_as_percent_of_their_mean_size": null}}}]}